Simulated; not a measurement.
{"formula": "Zn3BeSe4", "space_group": "I-42m", "property": "point defect", "of": {"defect": "Al on Zn's site", "site": ["Zn", "4d", 0, 0.5, 0.25]}, "method": {"name": "DD-RSH-CAM supercell at one k-point, with the atoms held where r²SCAN left them after a search in PBEsol, and corrected for its size", "program": "VASP 6.6.1, with our DFT code for the band gap and the permittivities, and pydefect 0.10.1 for the correction", "known_error": "Seventeen donors' levels were 0.19 eV from measured ones on average, but the six deeper than 0.1 eV were 0.4 off and the worst 1.7."}, "notes": ["VASP then ran DD-RSH-CAM on four of the defect's structures and on the perfect cell, with the atoms held. Those are the states that were stable in r²SCAN or might become so, and the hybrid hasn't tested any other charge. The valence-band top is the perfect cell's highest level, moved by r²SCAN's step from its k-point to the true top, and the gap of 3.6 eV is DD-RSH-CAM's by our DFT code. DD-RSH-CAM's share of exact exchange falls from 100% at short range to 16% at long range, which is the inverse of the crystal's electronic permittivity, and is half way between at 0.4 Å.", "Only the nearest neighbours are listed, so longer bonds may be left out.", "The remaining notes are on the crystal's structure and ground state.", "The gap in r²SCAN is typically 20 to 30% too narrow, by our tests."], "caution": "Some of these results are doubtful; see the notes after them.", "structure": {"cell": {"a": 5.542, "c": 11.049}, "sites": [["Zn", "2a", 0, 0, 0], ["Zn", "4d", 0, 0.5, 0.25], ["Be", "2b", 0, 0, 0.5], ["Se", "8i", 0.2342, 0.2342, 0.3815]], "relaxed_in": "r²SCAN", "starting_structure": "a calculated one from the Alexandria database"}, "values": {"host_band_gap_eV": 3.59, "stable_charges": [1, -1], "further_charges_may_be_stable": true, "transition_levels": [{"charges": "+1/-1", "above_valence_band_eV": 3.49, "below_conduction_band_eV": 0.1}]}, "ground_state": {"method": "r²SCAN", "program": "our DFT code", "energy_above_hull_meV_per_atom": 10, "magnetic_order": "none"}, "notes_on_the_results": {"notes": ["Charges from +1 to −3 were calculated, in a supercell of 48 atoms whose images lie 10.4 Å apart. There, at one mean-value k-point, away from Γ, VASP relaxed 19 defect structures with PBEsol, and then, with r²SCAN, the best at each charge that the defect held. A relaxation stops, often at its first step in the second functional, once it is predicted to gain under 4 meV more in the first or 8 meV in the second, and that gain is counted. One that runs out of steps may have up to 50 meV left. The size correction (after Kumagai and Oba) uses a static permittivity of 9.0 to 9.1 by axis. Of two sites it is on the one that is lowest at a charge of +1, by 0.06 eV in PBEsol. Its other charges were started only there, and on another site its levels may differ.", "As the Fermi level rises through the gap, the defect's charge goes from +1 to −1. (+1/−1) lies 3.49 eV above the valence-band top and 0.10 eV below the conduction-band bottom. It takes more than one electron at once, but there the charge 0 lies 0.07 eV higher by a hydrogen-like estimate, so near that a negative U isn't shown.", "Counting from the valence-band top, the study from r²SCAN's energies, in HSE06's gap of 3.0 eV, has (+1/−1) at 2.92 eV. That puts (+1/−1) 0.06 eV below HSE06's conduction-band bottom.", "At a charge of +1, it has 4 Se at 2.39 Å, where Zn had 4 Se at 2.44 Å. At a charge of −1, it has 4 Se at 2.43 to 2.77 Å and 2 Zn at 2.62 to 2.71 Å, where Zn had 4 Se at 2.44 Å, and lies 0.6 Å off the site, and 2 Zn atoms have moved 0.7 to 0.9 Å towards the defect's site.", "The level (+1/−1) lies so near the conduction-band bottom that the charge −1 may not be stable."]}, "run_times": {"this_property": ["Our DFT code, r²SCAN DFPT permittivity and Born charges with their ground state (8 atoms, 5×5×5 k-mesh, further k-points of its own for the field's response): 10 s on 16 vCPUs (AMD EPYC).", "Our DFT code, RPA@r²SCAN dielectric matrix at one q-point with its ground state (8 atoms, 4 k-points, 708 empty bands, 150 eV screening cutoff): 11 s on 16 vCPUs (AMD EPYC).", "Our DFT code, DD-RSH-CAM single point (8 atoms, 75 k-points): 39 s on 16 vCPUs (AMD EPYC).", "Our DFT code, r²SCAN single point (8 atoms, 75 k-points): 7 s on 4 vCPUs (AMD EPYC).", "Our DFT code, HSE06 single point (8 atoms, 75 k-points): 23 s on 16 vCPUs (AMD EPYC).", "Our DFT code, r²SCAN single point with band energies (8 atoms, 147 k-points, bands at 4 k-points): 8 s on 4 vCPUs (AMD EPYC).", "Our DFT code, r²SCAN DFPT Γ-point phonons, permittivity and Born charges with their ground state (8 atoms, 5×5×5 k-mesh, further k-points of its own for the field's response): 26 s on 16 vCPUs (AMD EPYC).", "pydefect, finite-size charge corrections, 26 runs: 2 to 4 s each on 4 vCPUs (AMD EPYC), summing to 61 s.", "Its runs, timed or not, include those on the perfect crystal, and the semilocal search for the defect's structures."]}}